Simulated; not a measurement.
{"formula": "SnGeS2", "space_group": "Pmn2_1", "property": "electronic permittivity and Born charges", "method": {"name": "HSE06 perturbation theory, with the ions held, on the structure from r²SCAN+rVV10", "program": "dft", "known_error": "In our tests of HSE06 on 19 crystals without moments, the electronic permittivity was typically 2% from the measured one, and at worst 35% too low."}, "notes": ["The indices and the reflectance, at normal incidence, hold well below the gap and above the vibrations, and the polarisability is by Clausius and Mossotti's relation. A single permittivity is a mean over directions, and the single index and the reflectance follow from the mean electronic permittivity. The principal indices are listed lowest first, and the birefringence is their spread.", "Tensors have x along a and y in the plane of a and b, and a Born tensor is that of the atom at its site's listed position, with a row for each direction of the field. An element's sites are numbered in the structure's order.", "The structure's stability wasn't tested in HSE06.", "The values leave out spin–orbit coupling."], "caution": "Some of these results are doubtful; see the notes after them.", "structure": {"cell": {"a": 3.787, "b": 10.806, "c": 4.441}, "sites": [["Sn", "2a", 0, 0.1382, 0], ["Ge", "2a", 0, 0.6217, 0.242], ["S", "2a", 0, 0.4054, 0.3924], ["S", "2a", 0, 0.8975, 0.8962]], "relaxed_in": "r²SCAN+rVV10", "starting_structure": "a calculated one from the Open Quantum Materials Database"}, "values": {"electronic_permittivity": 11.4, "refractive_index": 3.38, "principal_refractive_indices": [3.256, 3.39, 3.483], "birefringence": 0.227, "reflectance_below_the_gap": 0.295, "electronic_polarisability_Å3_per_formula_unit": 16.8, "electronic_permittivity_tensor": [[12.1, 0, 0], [0, 11.5, 0], [0, 0, 10.6]], "born_charges_e": [{"site": "Sn", "mean": 3.48, "tensor": [[3.54, 0, 0], [0, 3.36, -0.27], [0, 0.62, 3.54]]}, {"site": "Ge", "mean": 3.01, "tensor": [[3.42, 0, 0], [0, 3.35, -0.03], [0, -0.87, 2.26]]}, {"site": "S1", "mean": -3.03, "tensor": [[-3.43, 0, 0], [0, -3.28, 0.87], [0, 0.78, -2.38]]}, {"site": "S2", "mean": -3.46, "tensor": [[-3.53, 0, 0], [0, -3.44, -0.78], [0, -0.87, -3.42]]}]}, "ground_state": {"method": "r²SCAN+rVV10", "program": "dft", "energy_above_hull_meV_per_atom": 24, "magnetic_order": "none"}, "notes_on_the_results": {"notes": ["Light that passes straight through the layers has indices of 3.256 and 3.483, which differ by 0.227.", "Where the gap without exact exchange is narrow or closed, as it is here, HSE06's electronic permittivity can be far off.", "The remaining notes are on the crystal's structure and ground state.", "At its size, the gap in r²SCAN+rVV10 is typically 20 to 40% too narrow, by our tests, and can be under half the real one."]}, "run_times": {"this_property": ["HSE06 single point (8 atoms, 48 k-points): 18 s on 16 vCPUs (Intel Xeon).", "HSE06 DFPT permittivity and Born charges with their ground state (8 atoms, 48 k-points, further k-points of its own for the field's response): 8.0 min on 16 vCPUs (Intel Xeon).", "Together these used 2.2 vCPU-hours."]}}